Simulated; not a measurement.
{"property": "segregation of a dopant, solute or vacancy to a planar fault", "host": "Ir", "host_structure": "fcc", "fault": "coherent twin boundary on (1 1 1)", "guest": "P on a site of Ir", "series": ["Guests on sites of Ir at the coherent twin boundary on (1 1 1) in fcc Ir"], "definition": "A segregation energy is that of the cell with the guest at a site, less that with it at the reference, 8.9 Å from the fault's middle. A negative one means that the fault binds the guest.", "method": "r²SCAN, with plane waves and PAW, in a fixed periodic cell of 192 sites, in which the faults lie 18 Å apart and the guest 9.4 Å from its images. The learned potential PET-MAD, which knows no charge, relaxed 15 starts, with the guest or its neighbours pushed off each site. r²SCAN relaxed every atom, from each ideal site and from a form off it, keeping each start's symmetry. The plane waves faded out smoothly about a cutoff of 570 eV, with Gaussian smearing of 0.2 eV, and energies are taken to zero width. It was relaxed on 4×4×1 k-points, and its energy is on 7×7×2. The DFT code's search for lower electronic states ran on each final structure, on the coarser mesh, and included magnetic ones. PBEsol and RPBE repeated the main sites as single points on r²SCAN's structures, at 330 and 330 eV. The structures were scaled by 0.996 for PBEsol and 1.011 for RPBE, which brings the pure host to that functional's own volume. There is no spin–orbit coupling, and no vibration or temperature. Neighbours are listed out to 3.32 Å, or to 1.22 times the nearest one's distance if that is more.", "known_errors": "No segregation energy has been checked directly. The changes that they imply in an intrinsic fault's energy missed their check against four measured alloys of Cu and Ag, with 5 to 10% of solute: all fell, as measured, but the median error was 75% (8 mJ/m²), and the three of Cu fell too far. Wider or longer cells, or denser k-meshes, moved the energies of ten substitutional solutes in nonmagnetic elemental metals by 0.005 eV (5%) on average, and at most by 0.02. Larger cells weren't tried in compounds. A search with three times the starts and no symmetry changed one of 13 cases drawn at random, none of them an interstitial, by over 0.01 eV. That was Ni in TiN, by 0.06, which can leave its site in several directions. A metal's expansion is an estimate, corrected by the finer mesh's stress and a guessed stiffness, and can differ by 0.05 Å from its relaxed structure's.", "doubts": ["Some of these results are doubtful; see the notes after them."], "segregation_energy_on_the_site_nearest_the_fault's_middle_eV": {"r2SCAN": -0.148, "PBEsol": -0.157, "RPBE": -0.154}, "agreement": "The methods agree on the sign. They span 0.009, or 6% of their mean size.", "sites": [{"height_ang": 0.0, "segregation_energy_eV": {"r2SCAN": -0.148, "PBEsol": -0.157, "RPBE": -0.154}, "r2SCAN": {"without_the_guest": {"stacking": "hexagonal", "neighbours_ang": "6 Ir at 2.719, 6 Ir at 2.727", "bader_charge_e": -0.02}, "neighbours_ang": "1 Ir at 2.381, 1 Ir at 2.419, 1 Ir at 2.515, 1 Ir at 2.570, 1 Ir at 2.643, 2 Ir at 2.706, 1 Ir at 2.817, 1 Ir at 2.916, 1 Ir at 3.040, 1 Ir at 3.055, 1 Ir at 3.103", "move_off_the_site_ang": 0.41, "bader_charge_e": 0.16, "segregation_on_the_coarser_mesh_eV": -0.151}}, {"height_ang": -2.23, "segregation_energy_eV": {"r2SCAN": -0.137, "PBEsol": -0.135, "RPBE": -0.128}, "r2SCAN": {"without_the_guest": {"stacking": "cubic", "neighbours_ang": "3 Ir at 2.710, 6 Ir at 2.719, 3 Ir at 2.727", "bader_charge_e": 0.01}, "neighbours_ang": "3 Ir at 2.408, 6 Ir at 2.730, 3 Ir at 3.089", "move_off_the_site_ang": 0.43, "bader_charge_e": 0.19, "segregation_on_the_coarser_mesh_eV": -0.133}}, {"height_ang": -4.44, "segregation_energy_eV": {"r2SCAN": 0.036}, "r2SCAN": {"without_the_guest": {"stacking": "cubic", "neighbours_ang": "3 Ir at 2.710, 9 Ir at 2.720", "bader_charge_e": 0.0}, "neighbours_ang": "2 Ir at 2.412, 2 Ir at 2.492, 1 Ir at 2.620, 1 Ir at 2.723, 1 Ir at 2.732, 1 Ir at 2.831, 2 Ir at 2.985, 2 Ir at 3.055", "move_off_the_site_ang": 0.41, "bader_charge_e": 0.17, "segregation_on_the_coarser_mesh_eV": 0.032}}, {"height_ang": -6.66, "segregation_energy_eV": {"r2SCAN": 0.007}, "r2SCAN": {"without_the_guest": {"stacking": "cubic", "neighbours_ang": "12 Ir at 2.720", "bader_charge_e": 0.0}, "neighbours_ang": "4 Ir at 2.442, 1 Ir at 2.721, 2 Ir at 2.730, 1 Ir at 2.760, 2 Ir at 3.023, 2 Ir at 3.053", "move_off_the_site_ang": 0.42, "bader_charge_e": 0.16, "segregation_on_the_coarser_mesh_eV": 0.013}}, {"height_ang": -8.88, "role": "the reference", "stands_at_eV": 0.0, "r2SCAN": {"without_the_guest": {"stacking": "cubic", "neighbours_ang": "12 Ir at 2.719", "bader_charge_e": 0.0}, "neighbours_ang": "2 Ir at 2.432, 2 Ir at 2.447, 2 Ir at 2.730, 1 Ir at 2.735, 1 Ir at 2.741, 2 Ir at 3.034, 2 Ir at 3.045", "move_off_the_site_ang": 0.42, "bader_charge_e": 0.17}}], "change_in_the_fault's_energy_for_each_percent_of_those_sites_mJ_per_m2": {"about": "It's an estimate for dilute guests spread at random, with no segregation. One part sums the energies on the 5 atomic planes of Ir nearest the fault, and is uncertain by about 0.9, from the reference alone. The other is from the fault's own stress, as each per cent changes the lattice by −0.001%, taken as alike along all axes.", "r2SCAN": -8.8, "its_parts": {"from_the_sites": -8.8, "from_the_lattice": 0.0}}, "relaxation_volume_at_the_reference_from_the_cell's_pressure_r2SCAN_ang3": 0.0, "clean_fault_r2SCAN": {"energy_mJ_per_m2": 203, "expansion_along_the_normal_ang": 0.0, "volume_for_each_site_ang3": 14.22}, "perfect_crystal_r2SCAN": {"space_group": "Fm-3m (225)", "unstrained_cell_to_which_the_indices_refer": {"a_ang": 3.845, "b_ang": 3.845, "c_ang": 3.845, "alpha": 90.0, "beta": 90.0, "gamma": 90.0}, "bulk_modulus_at_fixed_shape_and_sites_GPa": 377}, "structures_r2SCAN": {"about": "The atoms are those nearest the guest, in Å from it, with z along the fault's normal.", "cell_ang": [[8.157, -4.709, 0.0], [0.0, 9.419, 0.0], [0.0, 0.0, 35.528]], "at_a_height_of_0.0_ang": ["P 0.000 0.000 0.000", "Ir 2.374 0.160 0.082", "Ir 0.983 -2.209 0.082", "Ir 0.971 0.938 -2.122", "Ir -0.381 -1.402 -2.121", "Ir 0.963 0.933 2.278", "Ir 0.972 2.522 0.082", "Ir -0.383 -1.401 2.285", "Ir -1.755 -2.202 0.083", "Ir -1.747 0.947 -2.133", "Ir -1.750 0.946 2.299", "Ir -1.734 2.514 0.082", "Ir -3.099 0.149 0.083", "Ir 2.350 -1.418 -2.154", "Ir 2.342 -1.415 2.312", "Ir -0.378 3.284 -2.139", "Ir -3.083 -1.404 -2.137", "Ir -0.380 3.280 2.299", "Ir -3.083 -1.404 2.299", "Ir 3.723 -2.207 0.080", "Ir 3.714 0.942 -2.155", "Ir 0.988 -3.775 -2.153", "Ir 3.710 0.941 2.312", "Ir 3.718 2.492 0.080", "Ir 0.989 -0.630 -4.354", "Ir 0.985 -3.774 2.311", "Ir 2.349 3.289 -2.149", "Ir 2.346 3.289 2.306", "Ir 0.985 -0.629 4.512", "Ir -0.364 1.720 -4.350"], "at_the_reference": ["P 0.000 0.000 0.000", "Ir -2.413 -0.175 -0.245", "Ir -1.053 2.179 -0.245", "Ir -1.061 -0.961 1.984", "Ir 0.303 1.401 1.983", "Ir -1.032 -2.513 -0.255", "Ir 1.662 2.154 -0.255", "Ir -1.032 0.598 -2.461", "Ir 1.663 -0.959 1.956", "Ir 1.662 -2.525 -0.250", "Ir 3.019 -0.174 -0.250", "Ir 0.314 -1.748 -2.471", "Ir 1.673 0.606 -2.471", "Ir -2.432 1.406 1.987", "Ir -2.400 -1.743 -2.461", "Ir 0.304 -3.304 1.965", "Ir 0.311 2.953 -2.461", "Ir 3.015 1.391 1.965", "Ir 3.012 -1.737 -2.453", "Ir -3.785 2.187 -0.240", "Ir -3.789 -0.958 1.983", "Ir -1.063 3.763 1.983", "Ir -1.065 0.616 4.212", "Ir -3.775 0.612 -2.457", "Ir -2.416 2.966 -2.457", "Ir -3.787 -2.509 -0.243", "Ir -2.424 -3.305 1.981", "Ir 0.281 4.537 -0.243", "Ir 1.652 3.754 1.981", "Ir 1.651 0.619 4.201"]}, "notes_on_the_results": {"doubts": ["The guest lies 0.42 Å off its site at the reference, and not every direction was tried at each site. "]}, "run_times": ["r²SCAN relaxation of the perfect crystal, in the DFT code (1 atoms): 14 s on 8 vCPUs (AMD EPYC).", "r²SCAN relaxation of a fault, with single points of it and of the perfect crystal, in the DFT code, in which at least one calculation stopped for want of memory (16 atoms): 831 s on 16 vCPUs (AMD EPYC).", "a search of a guest's sites and forms on the learned potential PET-MAD (192 atoms): 104 s on 16 vCPUs (AMD EPYC).", "r²SCAN runs of the wide cell without a guest, in the DFT code (192 atoms): 150 s on 16 vCPUs (AMD EPYC).", "r²SCAN runs of the wide cell without a guest, in the DFT code (192 atoms): 569 s on 32 vCPUs (AMD EPYC).", "r²SCAN relaxation and single point of a guest at one site, in the DFT code, 6 runs (192 atoms): 1,986 to 3,959 s each on 32 vCPUs (AMD EPYC, Intel Xeon).", "r²SCAN relaxation and single point of a guest at one site, in the DFT code, 3 runs (192 atoms): 175 to 185 s each on one H100.", "r²SCAN relaxation and single point of a guest at one site, in the DFT code (192 atoms): 150 s on one H200.", "PBEsol search for the perfect crystal's volume, in the DFT code (1 atoms): 5 s on 8 vCPUs (AMD EPYC).", "PBEsol single points on r²SCAN's structures, in the DFT code, 2 runs (192 atoms): 839 to 975 s each on 32 vCPUs (AMD EPYC, Intel Xeon).", "PBEsol single points on r²SCAN's structures, in the DFT code (192 atoms): 1,834 s on 16 vCPUs (AMD EPYC).", "RPBE search for the perfect crystal's volume, in the DFT code (1 atoms): 4 s on 8 vCPUs (AMD EPYC).", "RPBE single points on r²SCAN's structures, in the DFT code, 2 runs (192 atoms): 830 to 882 s each on 32 vCPUs (AMD EPYC).", "RPBE single points on r²SCAN's structures, in the DFT code (192 atoms): 1,722 s on 16 vCPUs (AMD EPYC)."]}